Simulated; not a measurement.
{"formula": "WOTe7Cl5", "space_group": "Pcca", "property": "magnetic ground state among collinear orders", "method": {"name": "r²SCAN+rVV10", "program": "dft", "known_error": "On insulators without a U in our tests, it told rightly whether a magnet has a net moment or is an antiferromagnet in 124 of 135, missed measured ordered moments by 0.4 μB on average, and gave an order to 9 of 22 that really have none. Its competing phases and elements may have used any of our builds. Put on one zero, their energies agreed within 0.13 meV per atom in nine of ten, but about one magnetic run in fifty ended in another state."}, "notes": ["The moments are spins alone, and a site's is that within a sphere whose radius is about 0.4 of its atom's shortest bond.", "The values with spin–orbit coupling rest on a further run, with no atom moved and the spins started along c. All the others leave it out."], "caution": "Some of these results are doubtful; see the notes after them.", "values": {"magnetic_order": "antiferromagnetic", "kind_of_order_is_decided_in_this_method": true, "net_moment_μB_per_formula_unit": 0.0, "site_moments_μB": {"W": [0.29, -0.29], "O": [0.04, -0.04]}, "with_spin_orbit": {"sizes_of_spin_moments_μB": {"W": 0.29}}, "without_it_on_the_same_k_points": {"sizes_of_spin_moments_μB": {"W": 0.29}}, "list_of_orders": [{"order": "the ground state's order (spins opposed in none of the W–W pairs at 3.85 Å, none at 8.20 Å and all at 13.08 Å)", "energy_meV_per_magnetic_atom": -5.0}, {"order": "spins opposed in none of the W–W pairs at 3.85 Å, all at 8.20 Å and none at 13.08 Å", "energy_meV_per_magnetic_atom": -4.8}, {"order": "spins opposed in all of the W–W pairs at 3.85 Å, none at 8.20 Å and none at 13.08 Å", "energy_meV_per_magnetic_atom": -3.8}, {"order": "spins opposed in all of the W–W pairs at 3.85 Å, all at 8.20 Å and all at 13.08 Å", "energy_meV_per_magnetic_atom": -3.6}, {"order": "parallel spins", "energy_meV_per_magnetic_atom": 0}]}, "structure": {"cell": {"a": 26.141, "b": 8.204, "c": 7.702}, "sites": [["W", "4d", 0.25, 0, 0.2124], ["O", "4d", 0.25, 0, 0.4863], ["Te", "4b", 0, 0.5, 0], ["Te", "8f", 0.0689, 0.2202, 0.0431], ["Te", "8f", 0.088, 0.2838, 0.4099], ["Te", "8f", 0.1406, 0.4254, 0.889], ["Cl", "4c", 0, 0.9733, 0.25], ["Cl", "8f", 0.1619, 0.0501, 0.7469], ["Cl", "8f", 0.2346, 0.2809, 0.2481]], "relaxed_in": "r²SCAN+rVV10", "starting_structure": "a calculated one from the Materials Project"}, "ground_state": {"method": "r²SCAN+rVV10", "program": "dft", "energy_above_hull_meV_per_atom": 8}, "notes_on_the_results": {"notes": ["By their coarse meshes of k-points, the list's energies can be several meV off.", "Spins are parallel out to 11.55 Å, and opposed in all of the W–W pairs at 13.08 Å and in all at 13.47 Å. The spins form alternating (100) layers, 13.1 Å apart. The pairs that O bridges at over 140° are W–O–W at 3.85 Å (180°), all parallel.", "This is the lowest state found from 19 collinear starts. The list's distances and energies, per W, are from rougher runs with fewer k-points, on the structure relaxed from parallel spins. With the full k-points, and relaxed only where that promised a gain, this state lies 2.5 meV per W below parallel spins. Relaxing this order promised next to no gain, so its structure is the one to which the parallel start relaxed. The list leaves out further states, from −3.5 up.", "Where a spin is spread over several atoms, as here, the gap in r²SCAN+rVV10 was typically about half of HSE06's in our tests."]}}